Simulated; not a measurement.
{"formula": "Ba2Cu2TeSF2", "space_group": "P4mm", "property": "dielectric response", "method": {"name": "r²SCAN perturbation theory, at 0 K", "program": "dft", "known_error": "In our tests against measurements, in r²SCAN, electronic permittivities over 5, in transition metals' compounds, were typically 16% too high (12 crystals)."}, "notes": ["Our six compounds of Cu had electronic permittivities 15 to 38% too high.", "The indices and the reflectance, at normal incidence, hold well below the gap and above the vibrations, and the polarisability is by Clausius and Mossotti's relation. A single permittivity is a mean over directions, and the single index and the reflectance follow from the mean electronic permittivity. The principal indices are listed lowest first, and the birefringence is their spread.", "Tensors have x along a and y in the plane of a and b, and a Born tensor is that of the atom at its site's listed position, with a row for each direction of the field. An element's sites are numbered in the structure's order.", "The listed frequencies are harmonic, at Γ and transverse, with each degenerate set given once, and a negative one is imaginary. Stability away from Γ wasn't calculated.", "The values leave out spin–orbit coupling.", "The remaining notes are on the crystal's structure and ground state.", "r²SCAN puts Cu's and Ag's filled d levels too high, so such a compound's gap is typically 0.6 to 1.1 eV too narrow, and can close."], "values": {"static_permittivity": null, "electronic_permittivity": 5.59, "ionic_permittivity": null, "refractive_index": 2.36, "principal_refractive_indices": [2.088, 2.491, 2.491], "birefringence": 0.403, "reflectance_below_the_gap": 0.164, "electronic_polarisability_Å3_per_formula_unit": 24.3, "static_permittivity_tensor": null, "electronic_permittivity_tensor": [[6.2, 0, 0], [0, 6.2, 0], [0, 0, 4.36]], "born_charges_e": [{"site": "Ba1", "mean": 3.04, "tensor": [[2.74, 0, 0], [0, 2.74, 0], [0, 0, 3.64]]}, {"site": "Ba2", "mean": 2.92, "tensor": [[2.67, 0, 0], [0, 2.67, 0], [0, 0, 3.41]]}, {"site": "Cu", "mean": 0.84, "tensor": [[0.99, 0, 0], [0, 1.24, 0], [0, 0, 0.28]]}, {"site": "Te", "mean": -1.86, "tensor": [[-2.15, 0, 0], [0, -2.15, 0], [0, 0, -1.28]]}, {"site": "S", "mean": -2.26, "tensor": [[-2.67, 0, 0], [0, -2.67, 0], [0, 0, -1.44]]}, {"site": "F", "mean": -1.76, "tensor": [[-1.38, 0, 0], [0, -1.45, 0], [0, 0, -2.44]]}], "infrared_active_frequencies_cm-1": [-31, 66, 86, 87, 121, 124, 144, 166, 205, 205, 262, 278], "permittivity_that_each_adds": null, "other_optical_frequencies_cm-1": [99, 207], "highest_polar_longitudinal_frequency_cm-1": 352}, "structure": {"cell": {"a": 4.242, "c": 9.36}, "sites": [["Ba", "1a", 0, 0, 0], ["Ba", "1b", 0.5, 0.5, 0.3331], ["Cu", "2c", 0.5, 0, 0.7016], ["Te", "1a", 0, 0, 0.5314], ["S", "1b", 0.5, 0.5, 0.8347], ["F", "2c", 0.5, 0, 0.1684]], "relaxed_in": "r²SCAN", "starting_structure": "a calculated one from the Open Quantum Materials Database"}, "ground_state": {"method": "r²SCAN", "program": "dft", "energy_above_hull_meV_per_atom": 20, "magnetic_order": "none"}, "notes_on_the_results": {"notes": ["The static permittivity is too unsure to count as a result. A vibration at Γ is imaginary, at 31i cm⁻¹, so in r²SCAN the crystal would distort, unless zero-point motion or heat holds it. The ions' response holds only at a minimum. Moving the atoms along the vibration at 31i cm⁻¹ would lower the space group to Cm or Pm, or further, depending on how its components are combined. From the electrons and the real vibrations alone, the static permittivity would be 14.1 in the plane of a and b and 12.4 along c, with a mean of 13.5. That leaves out a polar vibration that came out imaginary or at zero, so a real crystal's value may be far higher for a field along that vibration's dipole.", "The lowest optical vibration's kinetic energy is 84% Cu and 10% Te, and the highest one's 79% F and 14% S."]}, "run_times": {"this_property": ["r²SCAN DFPT Γ-point phonons, permittivity and Born charges with their ground state (8 atoms, 100 k-points, further k-points of its own for the field's response): 30 s on 16 vCPUs (AMD EPYC).", "r²SCAN DFPT Γ-point phonons with their ground state (8 atoms, 384 k-points): 48 s on 16 vCPUs (AMD EPYC).", "Together these used 21 vCPU-minutes."]}}